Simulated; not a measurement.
{"formula": "RhGeTe3", "space_group": "R-3", "property": "point defect", "of": {"defect": "As on Te's site"}, "method": {"name": "r²SCAN+rVV10 supercell at one k-point, searched from several starting structures in PBEsol, corrected for its size, and set against HSE06's band edges", "program": "VASP 6.6.1, with our DFT code for the band edges and the permittivity, and pydefect 0.10.1 for the correction", "known_error": "Twenty-four acceptors' levels were 0.26 eV from measured ones on average, and mostly too deep; formation energies were 0.5 eV off for Schottky and Frenkel pairs, nearly all in halides, and a like calculation of neutral oxygen vacancies was 0.8 eV off."}, "notes": ["Charges from +1 to −1 were calculated, in a supercell of 50 atoms whose images lie 10.3 Å apart. There, at one mean-value k-point, away from Γ, VASP relaxed eight defect structures with PBEsol, and then, with r²SCAN+rVV10, the best at each charge that the defect held. A relaxation stops, often at its first step in the second functional, once it is predicted to gain under 4 meV more in the first or 8 meV in the second, and that gain is counted. One that runs out of steps may have up to 50 meV left. The size correction (after Kumagai and Oba) uses a static permittivity of 12 to 21 by axis.", "This method has missed carriers that trap themselves on low-spin Co in its oxides, so it may miss one on Rh here, and a level near a band edge may in truth be deeper.", "The remaining notes are on the crystal's structure and ground state.", "With spin–orbit coupling a gap in r²SCAN+rVV10 is usually too narrow, so it needn't be nearer the real one than the gap without."], "caution": "Some of these results are doubtful; see the notes after them.", "values": {"host_band_gap_eV": 0.6, "stable_charges": [0, -1], "transition_levels": [{"charges": "0/-1", "above_valence_band_eV": 0.1, "below_conduction_band_eV": 0.5, "kind": "probably a shallow acceptor"}], "formation_energy_with_fermi_level_at_valence_band_top_eV": {"0": 1.09, "-1": 1.19}, "formation_energy_with_fermi_level_in_mid_gap_eV": 0.89, "growth_for_these_energies": {"favours_the_defect": "most", "chemical_potentials_from_elements_at_0_K_eV": {"As": -0.21, "Te": 0.0}, "in_equilibrium_with": ["the phases into which the crystal would decompose, in its place", "solid GeTe from Alexandria", "solid Rh₃Te₈ from the Materials Project", "solid Rh₂Ge₃Te₃ from our own calculations", "solid RhAsTe from the Materials Project"]}, "unpaired_electrons": {"0": 1, "-1": 0}}, "structure": {"cell": {"a": 6.815, "c": 19.986}, "sites": [["Rh", "6c", 0, 0, 0.1652], ["Ge", "6c", 0, 0, 0.4403], ["Te", "18f", 0.0042, 0.3801, 0.4192]], "relaxed_in": "r²SCAN+rVV10", "starting_structure": "a calculated one from the Alexandria database"}, "ground_state": {"method": "r²SCAN+rVV10", "program": "our DFT code", "energy_above_hull_meV_per_atom": 26, "magnetic_order": "none"}, "notes_on_the_results": {"notes": ["Aligned by the mean electrostatic potential, HSE06's valence-band top lies 0.14 eV below r²SCAN+rVV10's, and its conduction-band bottom 0.16 eV above r²SCAN+rVV10's, whose gap is 0.30 eV with the supercell's settings. These values leave out spin–orbit coupling, which narrows the ground state's gap by 0.20 eV. Unless it is said below, a deep level stays put while those edges move, so its depth changes by that edge's shift.", "At a charge of 0 the hole has a wide orbital made of the band's own states, so that hole's energy is counted from the valence-band top, and moves with it from r²SCAN to HSE06.", "At a charge of −1, it has 2 Rh at 2.51 Å and 1 Ge at 2.51 Å, where Te had 1 Ge at 2.61 Å and 2 Rh at 2.68 Å. At a charge of 0, with one unpaired electron and 35% of the atoms' spin on one As and one Rh, it has 2 Rh at 2.45 to 2.49 Å and 1 Ge at 2.49 Å, where Te had 1 Ge at 2.61 Å and 2 Rh at 2.68 Å.", "These energies put the crystal 26 meV per atom above its competing phases of other formulas, which is within the functional's error, so it is taken as level with them, which narrows the chemical potentials' range or fixes them.", "With the Fermi level at the valence-band top, the formation energy is 1.16 eV at a charge of +1. By these runs that charge is never stable, and in a larger cell the defect may not keep it.", "The level (0/−1) is probably shallow, since nearly all of its depth is the correction for the cell's size. Only the nearest neighbours are listed, so longer bonds may be left out.", "The remaining notes are on the crystal's structure and ground state.", "In r²SCAN+rVV10, a gap as narrow as this crystal's is often half the real one, or less."]}, "run_times": {"this_property": ["Our DFT code, r²SCAN single point, 2 runs (10 atoms): 9 s (50 k-points) and 17 s (196 k-points) on 4 vCPUs (AMD EPYC).", "Our DFT code, r²SCAN single point with band energies (10 atoms, 98 k-points, bands at 91 k-points): 9 s on 16 vCPUs (AMD EPYC).", "Our DFT code, r²SCAN single point with band energies, 4 runs (10 atoms, 98 k-points): from 13 s (bands at 15 k-points) to 21 s (bands at 45 k-points) on 4 vCPUs (AMD EPYC), summing to 65 s.", "Our DFT code, HSE06 single point with band energies (10 atoms, 4×4×4 k-mesh, bands at 3 k-points): 2.5 min on 16 vCPUs (Intel Xeon).", "Our DFT code, HSE06 single point (10 atoms, 4×4×4 k-mesh): 84 s on 16 vCPUs (Intel Xeon).", "Our DFT code, r²SCAN single point with band energies (10 atoms, 81 k-points, bands at 4 k-points): 15 s on 4 vCPUs (Intel Xeon).", "Our DFT code, r²SCAN DFPT Γ-point phonons, permittivity and Born charges with their ground state (10 atoms, 196 k-points, further k-points of its own for the field's response): 5.4 min on 16 vCPUs (Intel Xeon).", "pydefect, finite-size charge corrections, 8 runs: 2 to 3 s each on 4 vCPUs (AMD EPYC), summing to 19 s.", "Its runs, timed or not, include those on the perfect crystal, and any on an element, but not those behind its hull of competing phases."]}}